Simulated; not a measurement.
{"material": "amorphous SiO₂/largely crystalline HfO₂ with an oxide layer of 75% C and 25% Lu", "family": "dipole layers between amorphous silica and largely crystalline hafnia", "design": {"dopant": "Lu", "codopant": "C", "share": 75}, "added_cations_1e14_per_cm2": {"C": 5.44, "Lu": 1.81}, "method": "Learned potentials made this structure. NEP89 quenched the two films, and PET-MAD relaxed them, and then, with every mass set to 25 u, melted the middle of the stack at 5000 K, held it at 3200 K for 4.5 ps, cooled it to 1400 K in 9 ps and then to 100 K, and relaxed it. r²SCAN at 500 eV (PAW, Γ point, dipole correction) then relaxed it for up to 12 steps, towards 0.12 eV/Å. Atoms tagged 0 stayed where the potentials put them, and those tagged 2 moved as one body. The undoped stacks' and crystalline oxides' values were calculated beforehand in the DFT code, with the same PAW files. A threshold shift is the vacuum step of a blank, which is the same stack with a layer of HfO₂, less this stack's. In trials with C alone, no chain of bonds joined the silica to the hafnia in 12 of 16 cells. The shift of such a cell is that of two separate faces with the oxide between them, and not of a bonded gate stack. About half of the carbon was free CO₂.", "check_against_measurements": "This method missed its check: for six elements, differences between mean shifts were 0.32 V off, where 0.25 was allowed and predicting no change gives 0.44. That supports a large change's direction, and not its size. The other quantities are unchecked. No measured shift was compared for C. No measured shift was compared for Lu.", "limits": "There is no silicon channel, gate metal or fixed charge, and the layer was put at the interface by hand. The potentials have no explicit long-range electrostatics. PET-MAD's energies favour large dipoles more than r²SCAN's do, so it probably exaggerates differences between layers. The slab's free faces can set its gap. The melt's height is fixed by an assumed volume for each oxide, which the added thickness mostly repeats.", "note": "This is one small glass. Its step scatters from glass to glass by 0.6 to 1.2 V, depending on the layer, so only the mean of many is a prediction. A state's shares are as the DFT code divides it among the atoms, and another division would give other shares.", "zero_of_the_shifts": "The blank only adds HfO₂ to HfO₂, which should shift nothing, yet its vacuum step lies 0.26 ± 0.05 V from that of the stack with no layer, for an unknown cause. So the zero of these shifts is unsure by about that much, and those from the blank were mostly more negative than the measured ones.", "threshold_shift_of_all_cells_V": {"mean": -0.466, "standard_error": 0.112, "cells": 119, "mean_from_the_stack_with_no_layer": -0.196}, "r2SCAN": {"vacuum_step_hafnia_less_silica_eV": -1.101, "slab_gap_eV": 4.324, "highest_filled_state_shares": {"Si": 0.0, "O": 0.94, "Hf": 0.02, "C": 0.02, "Lu": 0.02}, "lowest_empty_state_shares": {"Si": 0.0, "O": 0.39, "Hf": 0.61, "C": 0.0, "Lu": 0.0}, "threshold_shift_V": 0.48, "largest_force_left_eV_per_angstrom": 0.665, "dopants": {"C": {"effective_coordination_number": 2.16, "oxygen_bond_angstrom": 1.183, "share_of_its_oxygens_on_Si": 0.0, "share_of_its_oxygens_on_Hf": 0.23}, "Lu": {"effective_coordination_number": 5.54, "oxygen_bond_angstrom": 2.212, "share_of_its_oxygens_on_Si": 0.0, "share_of_its_oxygens_on_Hf": 0.8}}, "Si_O_Si_bridges": 47, "oxygens_on_one_Si": 2, "O_O_bonds": 0}, "structure_from_the_learned_potentials": {"cell_angstrom": [10.5, 10.5, 30.0], "elements": "Si O O Si Si O O O O Si O O O Si O Si O Si O O O O Si O Si Si Si Si O O Si O O O Si Si Si Si O O O O Si O O O Si O O O O O O O O Si O O O O O O O O O Si O Si O Si O Si O O O Hf O O Hf O Hf Hf Hf O O Hf Hf O Hf O O O Hf O Hf O O O O O Hf Hf O O Hf O Hf O O O O O O Hf Hf O O Hf O O O O O Hf O Hf O O O Hf O Hf O O O Hf Hf O O Hf O O O O C O O Lu O O O O C C C O O C O O O C O O O O Lu", "tags": "01111010111010101101110001110011001101001000010100111111110111100010000121221121212121122221121111212221221111211112212212112222221221121211212111111111111111111111111", "positions_angstrom": [[6.169, 8.598, 8.438], [0.671, 0.286, 11.749], [9.421, 3.205, 9.448], [9.966, 10.049, 10.919], [9.192, 6.364, 14.552], [3.147, 6.063, 6.679], [3.032, 5.442, 10.84], [7.966, 6.501, 5.936], [5.328, 8.24, 9.782], [8.215, 7.914, 12.073], [9.496, 4.731, 14.481], [3.481, 0.656, 8.099], [8.758, 6.812, 16.033], [1.668, 5.991, 7.369], [6.693, 8.417, 12.018], [1.436, 3.488, 6.07], [4.842, 7.255, 15.07], [1.278, 1.763, 12.082], [7.749, 8.847, 8.629], [1.16, 5.035, 13.121], [4.951, 1.194, 10.141], [1.277, 7.18, 11.648], [9.06, 3.06, 6.416], [9.16, 4.525, 7.06], [2.323, 1.757, 8.286], [10.212, 3.884, 10.646], [4.415, 5.069, 11.607], [1.669, 6.173, 10.39], [2.502, 4.258, 5.057], [5.231, 5.897, 5.279], [8.936, 7.934, 9.296], [9.414, 4.023, 12.046], [0.892, 1.212, 8.808], [1.892, 6.64, 8.849], [5.482, 7.652, 11.27], [10.416, 4.005, 13.333], [6.396, 6.218, 6.423], [4.085, 6.947, 13.705], [6.425, 4.864, 7.36], [9.197, 1.808, 7.449], [8.278, 6.861, 13.308], [5.918, 7.503, 7.278], [6.14, 3.351, 6.783], [2.119, 2.193, 6.734], [5.834, 2.175, 7.853], [2.989, 2.748, 9.412], [3.899, 4.96, 5.706], [4.302, 7.876, 12.362], [10.445, 3.09, 5.475], [4.702, 3.563, 6.034], [2.525, 7.162, 14.026], [2.9, 1.68, 11.925], [0.357, 5.263, 10.216], [0.893, 2.833, 10.952], [5.613, 6.032, 11.069], [3.871, 2.27, 10.725], [4.699, 3.518, 11.328], [9.212, 0.719, 10.056], [7.493, 2.953, 5.9], [4.312, 5.399, 13.2], [8.485, 7.164, 10.662], [10.187, 8.896, 9.752], [0.598, 2.491, 13.438], [9.209, 6.753, 8.267], [0.376, 6.528, 6.448], [5.028, 0.92, 8.517], [9.127, 9.265, 12.089], [9.854, 1.72, 8.931], [5.696, 10.062, 8.017], [9.309, 6.097, 6.818], [1.32, 4.409, 7.43], [1.26, 6.667, 13.21], [7.39, 10.19, 23.126], [7.569, 6.237, 18.87], [2.136, 2.454, 24.891], [5.64, 3.826, 23.416], [9.126, 6.269, 21.073], [7.473, 3.715, 19.234], [3.892, 6.41, 24.519], [2.211, 8.907, 21.313], [2.14, 3.824, 23.418], [4.054, 7.638, 16.899], [9.139, 9.076, 23.418], [5.757, 8.872, 17.483], [5.642, 5.264, 24.942], [7.546, 2.368, 20.757], [7.394, 7.338, 20.876], [7.388, 7.664, 22.934], [0.392, 6.411, 24.519], [0.387, 7.663, 22.934], [9.14, 7.706, 24.892], [5.613, 8.787, 21.229], [2.359, 10.105, 19.63], [5.642, 0.014, 24.941], [0.392, 7.51, 20.682], [1.874, 1.337, 20.384], [5.526, 6.194, 20.672], [0.292, 3.829, 19.31], [2.137, 7.704, 24.894], [3.798, 8.565, 19.189], [2.139, 9.075, 23.42], [7.392, 6.411, 24.518], [3.884, 7.663, 22.935], [8.897, 9.056, 17.491], [0.39, 1.162, 24.516], [0.39, 10.189, 23.128], [0.433, 2.647, 20.814], [5.683, 3.276, 21.255], [9.414, 1.351, 20.417], [10.307, 6.662, 18.903], [0.386, 2.413, 22.932], [0.577, 9.114, 19.264], [9.509, 1.756, 16.259], [9.219, 4.998, 19.472], [5.606, 9.809, 19.368], [9.14, 0.014, 24.942], [3.883, 2.413, 22.932], [5.726, 4.884, 19.122], [0.392, 4.94, 23.129], [2.14, 0.013, 24.942], [2.211, 3.634, 21.371], [5.637, 2.456, 24.887], [2.097, 6.431, 20.686], [3.766, 7.372, 20.879], [2.143, 5.263, 24.943], [3.89, 1.162, 24.517], [9.137, 2.456, 24.888], [3.89, 4.939, 23.128], [5.638, 7.705, 24.89], [9.14, 3.827, 23.416], [4.216, 3.616, 19.113], [7.391, 1.162, 24.515], [3.889, 10.189, 23.128], [9.094, 3.708, 21.304], [5.49, 1.096, 17.534], [5.639, 9.077, 23.417], [3.776, 2.539, 20.7], [7.385, 2.415, 22.931], [4.222, 0.614, 20.068], [7.44, 7.756, 17.431], [9.141, 5.264, 24.942], [9.114, 8.806, 21.246], [7.391, 4.942, 23.126], [7.331, 8.628, 19.377], [2.286, 9.994, 16.655], [4.297, 2.224, 15.903], [5.16, 6.17, 17.751], [9.014, 10.026, 19.467], [7.179, 8.857, 15.129], [3.365, 9.544, 16.149], [2.223, 7.144, 17.13], [9.846, 4.578, 17.127], [6.714, 3.866, 14.921], [9.479, 0.951, 15.421], [0.422, 4.159, 16.925], [2.398, 0.28, 17.701], [0.091, 7.154, 14.238], [4.864, 1.644, 16.718], [1.466, 3.785, 16.624], [7.019, 0.682, 19.811], [9.404, 0.165, 14.578], [6.657, 9.82, 14.74], [6.703, 4.353, 15.977], [6.159, 0.285, 14.361], [6.737, 3.372, 13.878], [1.129, 9.695, 16.243], [0.272, 7.877, 17.138]]}, "structure_after_r2SCAN": {"cell_angstrom": [10.5, 10.5, 30.0], "elements": "Si O O Si Si O O O O Si O O O Si O Si O Si O O O O Si O Si Si Si Si O O Si O O O Si Si Si Si O O O O Si O O O Si O O O O O O O O Si O O O O O O O O O Si O Si O Si O Si O O O Hf O O Hf O Hf Hf Hf O O Hf Hf O Hf O O O Hf O Hf O O O O O Hf Hf O O Hf O Hf O O O O O O Hf Hf O O Hf O O O O O Hf O Hf O O O Hf O Hf O O O Hf Hf O O Hf O O O O C O O Lu O O O O C C C O O C O O O C O O O O Lu", "tags": "01111010111010101101110001110011001101001000010100111111110111100010000121221121212121122221121111212221221111211112212212112222221221121211212111111111111111111111111", "positions_angstrom": [[6.169, 8.598, 8.438], [0.681, 0.258, 11.718], [9.438, 3.205, 9.449], [9.964, 10.039, 10.903], [9.216, 6.254, 14.519], [3.147, 6.063, 6.679], [3.043, 5.428, 10.825], [7.966, 6.501, 5.936], [5.356, 8.24, 9.788], [8.243, 7.879, 12.051], [9.547, 4.625, 14.487], [3.481, 0.656, 8.099], [8.539, 6.626, 15.892], [1.668, 5.991, 7.369], [6.704, 8.325, 12.064], [1.436, 3.488, 6.07], [5.043, 7.314, 14.918], [1.305, 1.722, 12.064], [7.749, 8.847, 8.629], [1.208, 4.983, 13.142], [4.969, 1.181, 10.136], [1.288, 7.141, 11.702], [9.06, 3.06, 6.416], [9.16, 4.525, 7.06], [2.323, 1.757, 8.286], [10.237, 3.866, 10.65], [4.429, 5.052, 11.589], [1.68, 6.169, 10.403], [2.502, 4.258, 5.057], [5.231, 5.897, 5.279], [8.939, 7.941, 9.28], [9.456, 3.981, 12.056], [0.892, 1.212, 8.808], [1.892, 6.64, 8.849], [5.498, 7.616, 11.257], [10.472, 3.937, 13.331], [6.396, 6.218, 6.423], [4.138, 6.945, 13.664], [6.425, 4.864, 7.36], [9.197, 1.808, 7.449], [8.454, 6.763, 13.192], [5.918, 7.503, 7.278], [6.14, 3.351, 6.783], [2.119, 2.193, 6.734], [5.834, 2.175, 7.853], [3.005, 2.743, 9.406], [3.899, 4.96, 5.706], [4.274, 7.844, 12.292], [10.445, 3.09, 5.475], [4.702, 3.563, 6.034], [2.586, 7.121, 14.065], [2.921, 1.629, 11.895], [0.373, 5.253, 10.229], [0.917, 2.808, 10.944], [5.629, 6.001, 11.034], [3.886, 2.25, 10.718], [4.702, 3.497, 11.328], [9.209, 0.712, 10.047], [7.493, 2.953, 5.9], [4.331, 5.389, 13.178], [8.477, 7.163, 10.624], [10.198, 8.889, 9.737], [0.654, 2.436, 13.424], [9.209, 6.753, 8.267], [0.376, 6.528, 6.448], [5.028, 0.92, 8.517], [9.118, 9.258, 12.069], [9.854, 1.72, 8.931], [5.696, 10.062, 8.017], [9.309, 6.097, 6.818], [1.32, 4.409, 7.43], [1.31, 6.609, 13.265], [7.902, 10.334, 22.993], [8.102, 6.363, 18.878], [2.648, 2.598, 24.758], [6.153, 3.969, 23.283], [9.676, 6.412, 20.999], [7.961, 3.843, 19.141], [4.404, 6.553, 24.386], [2.707, 9.069, 21.173], [2.652, 3.968, 23.286], [4.562, 7.847, 16.796], [9.652, 9.22, 23.286], [6.24, 9.115, 17.334], [6.155, 5.408, 24.809], [8.049, 2.482, 20.633], [7.947, 7.502, 20.76], [7.901, 7.808, 22.802], [0.904, 6.555, 24.386], [0.899, 7.807, 22.801], [9.652, 7.849, 24.759], [6.113, 8.957, 21.113], [2.848, 10.228, 19.483], [6.154, 0.158, 24.809], [0.904, 7.631, 20.566], [2.369, 1.476, 20.179], [6.006, 6.347, 20.521], [0.737, 3.867, 19.115], [2.649, 7.848, 24.761], [4.319, 8.723, 19.063], [2.651, 9.219, 23.287], [7.904, 6.554, 24.385], [4.397, 7.807, 22.802], [9.381, 8.952, 17.305], [0.902, 1.305, 24.384], [0.902, 10.332, 22.995], [0.931, 2.743, 20.672], [6.182, 3.417, 21.12], [9.889, 1.426, 20.398], [10.86, 6.697, 18.794], [0.898, 2.556, 22.799], [1.076, 9.2, 19.096], [9.911, 1.216, 17.292], [9.722, 5.098, 19.414], [6.101, 9.974, 19.255], [9.652, 0.158, 24.809], [4.396, 2.556, 22.8], [6.257, 5.03, 18.984], [0.904, 5.084, 22.996], [2.653, 0.157, 24.81], [2.697, 3.756, 21.229], [6.15, 2.599, 24.755], [2.621, 6.577, 20.607], [4.287, 7.526, 20.758], [2.655, 5.406, 24.811], [4.403, 1.305, 24.384], [9.649, 2.599, 24.755], [4.402, 5.083, 22.996], [6.15, 7.849, 24.757], [9.652, 3.97, 23.283], [4.712, 3.823, 18.982], [7.903, 1.306, 24.382], [4.402, 10.332, 22.996], [9.605, 3.839, 21.172], [5.718, 1.371, 17.227], [6.152, 9.22, 23.285], [4.278, 2.703, 20.548], [7.898, 2.559, 22.799], [4.71, 0.782, 19.905], [7.782, 7.781, 17.379], [9.653, 5.408, 24.809], [9.614, 8.947, 21.09], [7.903, 5.085, 22.993], [7.808, 8.79, 19.26], [2.702, 10.093, 16.478], [4.159, 2.291, 15.778], [5.846, 6.456, 17.613], [9.515, 10.163, 19.253], [7.527, 9.074, 14.806], [3.786, 9.672, 15.957], [2.783, 7.316, 17.163], [9.846, 4.528, 17.105], [6.692, 3.804, 15.105], [9.767, 0.813, 16.19], [0.328, 3.968, 16.771], [2.803, 0.362, 17.532], [0.163, 7.036, 14.376], [4.91, 1.814, 16.511], [1.245, 3.456, 16.303], [7.517, 0.876, 19.557], [9.58, 0.514, 15.09], [6.839, 9.972, 14.519], [6.687, 4.069, 16.243], [6.18, 0.378, 14.235], [6.709, 3.517, 13.983], [1.55, 9.768, 16.066], [0.81, 7.941, 17.078]]}, "run_times": ["melt and quench of 2 cells with the learned potential PET-MAD, 64 runs (167 atoms): 2,391 to 5,762 s each on 4 vCPUs (AMD EPYC, Intel Xeon).", "r²SCAN relaxation, 122 runs (167 atoms): 195 to 1,183 s each on 16 vCPUs (AMD EPYC, Intel Xeon).", "HSE06 single point, 4 runs (167 atoms): 502 to 599 s each on 16 vCPUs (AMD EPYC).", "r²SCAN relaxation (167 atoms): 534 s on 16 vCPUs (AMD EPYC)."]}